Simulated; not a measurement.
{"formula": "MgSn2O2(PO4)2", "space_group": "Fdd2", "property": "electric field gradients and quadrupole couplings", "method": {"name": "r²SCAN", "program": "dft", "known_error": "In our tests on 74 crystals, 83 quadrupole couplings of various elements lay typically 10% from the measured ones, and within 25% four times in five, though small ones can be far off."}, "notes": ["The gradients are for atoms at rest. Vzz is the tensor's principal value of largest size. A coupling is the size of eQVzz/h, for the isotope's tabulated quadrupole moment Q (Stone, IAEA, INDC(NDS)-0833, 2021). A site's number counts its element's sites in the structure's order.", "Spin–orbit coupling is left out, which can move the gradients at and beside Sn. In our tests it moved some heavy elements' by next to nothing, and Bi's in Bi₂Se₃ by over half.", "The remaining notes are on the crystal's structure and ground state.", "The gap in r²SCAN is typically 20 to 30% too narrow, by our tests."], "values": {"sites": {"Mg": {"Vzz_1e21_V_per_m2": -3.26, "asymmetry": 0.23, "Vzz_axis": "towards a neighbouring O", "isotope": "25Mg", "quadrupole_coupling_size_MHz": 15.7, "highest_NQR_line_MHz": 4.66}, "Sn": {"Vzz_1e21_V_per_m2": -19.7, "asymmetry": 0.19}, "P": {"Vzz_1e21_V_per_m2": 2.04, "asymmetry": 0.67}, "O1": {"Vzz_1e21_V_per_m2": 11.6, "asymmetry": 0.25, "isotope": "17O", "quadrupole_coupling_size_MHz": 7.18, "highest_NQR_line_MHz": 2.13}, "O2": {"Vzz_1e21_V_per_m2": 11.6, "asymmetry": 0.66, "isotope": "17O", "quadrupole_coupling_size_MHz": 7.21, "highest_NQR_line_MHz": 2.02}, "O3": {"Vzz_1e21_V_per_m2": 10.5, "asymmetry": 0.42, "isotope": "17O", "quadrupole_coupling_size_MHz": 6.52, "highest_NQR_line_MHz": 1.89}, "O4": {"Vzz_1e21_V_per_m2": 9.59, "asymmetry": 0.6, "isotope": "17O", "quadrupole_coupling_size_MHz": 5.93, "highest_NQR_line_MHz": 1.68}, "O5": {"Vzz_1e21_V_per_m2": 11.3, "asymmetry": 0.58, "isotope": "17O", "quadrupole_coupling_size_MHz": 7.0, "highest_NQR_line_MHz": 1.99}}}, "structure": {"cell": {"a": 12.255, "b": 16.591, "c": 7.275}, "sites": [["Mg", "8a", 0, 0, 0], ["Sn", "16b", 0.1093, 0.1111, 0.3636], ["P", "16b", -0.0001, 0.2936, 0.2292], ["O", "16b", 0.0032, 0.1537, 0.5567], ["O", "16b", 0.013, 0.422, 0.7088], ["O", "16b", 0.0212, 0.348, 0.3959], ["O", "16b", 0.0955, 0.2321, 0.2148], ["O", "16b", 0.1062, 0.2559, 0.7471]], "relaxed_in": "r²SCAN", "starting_structure": "a calculated one from the Alexandria database"}, "ground_state": {"method": "r²SCAN", "program": "dft", "energy_above_hull_meV_per_atom": 93, "magnetic_order": "none"}, "run_times": {"this_property": ["r²SCAN single point with electric field gradients (30 atoms, 108 k-points): 14 s on 16 vCPUs (AMD EPYC)."]}}